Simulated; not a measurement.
{"series": "A free film of a compound in the phase wurtzite (P6₃mc) with (10-10) faces, 6 layers of cations thick, at its crystal's own lattice, bare", "what_changes": "the compound", "about": "These values are gathered from the members' own records, and the series may have further members that aren't given here. A pair of members is compared in the methods that have both. The methods disagree on it if two put it in opposite orders, each by more than any stated margin, and it's otherwise too close to tell if one is within that margin. Signs are counted likewise. A percentage is null where the mean size is within the margin. Agreement between methods doesn't show that they're right.", "quantities": [{"quantity": "the mean surface energy of its two faces, in J/m²", "methods_and_checks": ["Single points, in VASP unless another code is named, on r²SCAN+rVV10 structures that the learned potential PET-MAD searched, at 0 K with static nuclei. One-shot HSE06 is HSE06's energy and levels on r²SCAN+rVV10's orbitals, without self-consistency. r²SCAN+rVV10's bare surface energies, as means over Wulff shapes, against 17 measured on oxides, nearly all by calorimetry on powders: 28% off on average (our mark is 25%), and 7 are too large in size; the changes between them are 79% off (mark 50%), and 37 of 49 go the right way. This missed our marks. The measurements disagree too: monoclinic ZrO2 has 3.45 J/m² by its heat of solution (Radha et al., 2009), and 1.93 by that of adsorbing water (Drazin and Castro, 2015). r²SCAN+rVV10's shifts of the outer atoms, against 18 from diffraction on TiO2, Al2O3, MgO and ZnO: 64% off on average (our mark is 40%), and 12 are too large in size; 16 of 18 have the right sign. This missed our marks. A search with twice the effort, from another seed, found a lower form, by over 0.02 J/m², in 0 of 40 bare films that keep their phase. The largest gain was 0.00 J/m², or 0% of their mean surface energy. The records give the forms so found, but a film with no such start may have missed as much."], "members": [{"member": "AlN", "r²SCAN+rVV10": 2.643, "r²SCAN": 2.448, "PBEsol": 2.355, "LDA": 2.464, "one-shot HSE06": 2.365, "HSE06": 2.359}, {"member": "GaN", "r²SCAN+rVV10": 2.096, "r²SCAN": 1.876, "PBEsol": 1.771, "LDA": 1.916, "one-shot HSE06": 1.791}, {"member": "ZnO", "r²SCAN+rVV10": 1.292, "r²SCAN": 1.117, "PBEsol": 1.0, "LDA": 1.134, "one-shot HSE06": 1.009}], "agreement": {"margin": 0.02, "all methods": {"on_each_member's_sign": {"agree": 3, "disagree": 0}, "on_each_pair's_order": {"agree": 3, "disagree": 0}}, "r²SCAN against r²SCAN+rVV10": {"on_each_member's_sign": {"agree": 3, "disagree": 0}, "on_each_pair's_order": {"agree": 3, "disagree": 0}, "mean_difference": -0.197, "mean_absolute_difference_as_percent_of_the_mean_size": 9.8, "mean_absolute_difference_in_changes_between_members_as_percent_of_their_mean_size": 3.3}, "PBEsol against r²SCAN+rVV10": {"on_each_member's_sign": {"agree": 3, "disagree": 0}, "on_each_pair's_order": {"agree": 3, "disagree": 0}, "mean_difference": -0.302, "mean_absolute_difference_as_percent_of_the_mean_size": 15.0, "mean_absolute_difference_in_changes_between_members_as_percent_of_their_mean_size": 2.7}, "LDA against r²SCAN+rVV10": {"on_each_member's_sign": {"agree": 3, "disagree": 0}, "on_each_pair's_order": {"agree": 3, "disagree": 0}, "mean_difference": -0.172, "mean_absolute_difference_as_percent_of_the_mean_size": 8.6, "mean_absolute_difference_in_changes_between_members_as_percent_of_their_mean_size": 1.6}, "one-shot HSE06 against r²SCAN+rVV10": {"on_each_member's_sign": {"agree": 3, "disagree": 0}, "on_each_pair's_order": {"agree": 3, "disagree": 0}, "mean_difference": -0.289, "mean_absolute_difference_as_percent_of_the_mean_size": 14.4, "mean_absolute_difference_in_changes_between_members_as_percent_of_their_mean_size": 2.0}}}, {"quantity": "the film's energy over the compound's usual crystal, in meV per cation", "methods_and_checks": ["Single points, in VASP unless another code is named, on r²SCAN+rVV10 structures that the learned potential PET-MAD searched, at 0 K with static nuclei. One-shot HSE06 is HSE06's energy and levels on r²SCAN+rVV10's orbitals, without self-consistency. r²SCAN+rVV10's bare surface energies, as means over Wulff shapes, against 17 measured on oxides, nearly all by calorimetry on powders: 28% off on average (our mark is 25%), and 7 are too large in size; the changes between them are 79% off (mark 50%), and 37 of 49 go the right way. This missed our marks. The measurements disagree too: monoclinic ZrO2 has 3.45 J/m² by its heat of solution (Radha et al., 2009), and 1.93 by that of adsorbing water (Drazin and Castro, 2015). r²SCAN+rVV10's shifts of the outer atoms, against 18 from diffraction on TiO2, Al2O3, MgO and ZnO: 64% off on average (our mark is 40%), and 12 are too large in size; 16 of 18 have the right sign. This missed our marks. A search with twice the effort, from another seed, found a lower form, by over 0.02 J/m², in 0 of 40 bare films that keep their phase. The largest gain was 0.00 J/m², or 0% of their mean surface energy. The records give the forms so found, but a film with no such start may have missed as much."], "members": [{"member": "AlN", "r²SCAN+rVV10": 423.8, "r²SCAN": 392.6, "PBEsol": 377.6, "LDA": 395.1, "one-shot HSE06": 379.2, "HSE06": 378.3}, {"member": "GaN", "r²SCAN+rVV10": 360.2, "r²SCAN": 322.4, "PBEsol": 304.4, "LDA": 329.2, "one-shot HSE06": 307.9}, {"member": "ZnO", "r²SCAN+rVV10": 225.9, "r²SCAN": 195.3, "PBEsol": 174.7, "LDA": 198.1, "one-shot HSE06": 176.3}], "agreement": {"margin": 3.0, "all methods": {"on_each_member's_sign": {"agree": 3, "disagree": 0}, "on_each_pair's_order": {"agree": 3, "disagree": 0}}, "r²SCAN against r²SCAN+rVV10": {"on_each_member's_sign": {"agree": 3, "disagree": 0}, "on_each_pair's_order": {"agree": 3, "disagree": 0}, "mean_difference": -33.2, "mean_absolute_difference_as_percent_of_the_mean_size": 9.9, "mean_absolute_difference_in_changes_between_members_as_percent_of_their_mean_size": 3.6}, "PBEsol against r²SCAN+rVV10": {"on_each_member's_sign": {"agree": 3, "disagree": 0}, "on_each_pair's_order": {"agree": 3, "disagree": 0}, "mean_difference": -51.1, "mean_absolute_difference_as_percent_of_the_mean_size": 15.2, "mean_absolute_difference_in_changes_between_members_as_percent_of_their_mean_size": 4.9}, "LDA against r²SCAN+rVV10": {"on_each_member's_sign": {"agree": 3, "disagree": 0}, "on_each_pair's_order": {"agree": 3, "disagree": 0}, "mean_difference": -29.2, "mean_absolute_difference_as_percent_of_the_mean_size": 8.7, "mean_absolute_difference_in_changes_between_members_as_percent_of_their_mean_size": 1.6}, "one-shot HSE06 against r²SCAN+rVV10": {"on_each_member's_sign": {"agree": 3, "disagree": 0}, "on_each_pair's_order": {"agree": 3, "disagree": 0}, "mean_difference": -48.8, "mean_absolute_difference_as_percent_of_the_mean_size": 14.5, "mean_absolute_difference_in_changes_between_members_as_percent_of_their_mean_size": 3.9}}}, {"quantity": "the film's gap, in eV", "methods_and_checks": ["Single points, in VASP unless another code is named, on r²SCAN+rVV10 structures that the learned potential PET-MAD searched, at 0 K with static nuclei. One-shot HSE06 is HSE06's energy and levels on r²SCAN+rVV10's orbitals, without self-consistency. The crystals' ionisation energies in HSE06, one-shot or self-consistent, against 9 from photoemission on oxides and GaN: 7% off on average (our mark is 10%), and 3 are too large in size; the changes between them are 71% off (mark 50%), and 24 of 27 go the right way. This missed our marks. A search with twice the effort, from another seed, found a lower form, by over 0.02 J/m², in 0 of 40 bare films that keep their phase. The largest gain was 0.00 J/m², or 0% of their mean surface energy. The records give the forms so found, but a film with no such start may have missed as much. One-shot gaps are wider than self-consistent ones by 10% in TiO2, 32% in CeO2, and within 5% of them in our other compounds that had both."], "members": [{"member": "AlN", "r²SCAN+rVV10": 3.21, "one-shot HSE06": 3.97, "HSE06": 3.97}, {"member": "GaN", "r²SCAN+rVV10": 1.97, "one-shot HSE06": 2.86}, {"member": "ZnO", "r²SCAN+rVV10": 1.1, "one-shot HSE06": 2.45}], "agreement": {"margin": 0.05, "all methods": {"on_each_member's_sign": {"agree": 3, "disagree": 0}, "on_each_pair's_order": {"agree": 3, "disagree": 0}}, "one-shot HSE06 against r²SCAN+rVV10": {"on_each_member's_sign": {"agree": 3, "disagree": 0}, "on_each_pair's_order": {"agree": 3, "disagree": 0}, "mean_difference": 1.0, "mean_absolute_difference_as_percent_of_the_mean_size": 47.8, "mean_absolute_difference_in_changes_between_members_as_percent_of_their_mean_size": 28.0}}}, {"quantity": "the crystal's ionisation energy through the film's faces, as their mean, in eV", "methods_and_checks": ["Single points, in VASP unless another code is named, on r²SCAN+rVV10 structures that the learned potential PET-MAD searched, at 0 K with static nuclei. One-shot HSE06 is HSE06's energy and levels on r²SCAN+rVV10's orbitals, without self-consistency. The crystals' ionisation energies in HSE06, one-shot or self-consistent, against 9 from photoemission on oxides and GaN: 7% off on average (our mark is 10%), and 3 are too large in size; the changes between them are 71% off (mark 50%), and 24 of 27 go the right way. This missed our marks. A search with twice the effort, from another seed, found a lower form, by over 0.02 J/m², in 0 of 40 bare films that keep their phase. The largest gain was 0.00 J/m², or 0% of their mean surface energy. The records give the forms so found, but a film with no such start may have missed as much. One-shot gaps are wider than self-consistent ones by 10% in TiO2, 32% in CeO2, and within 5% of them in our other compounds that had both."], "members": [{"member": "AlN", "r²SCAN+rVV10": 6.25, "one-shot HSE06": 6.81, "HSE06": 6.68}, {"member": "GaN", "r²SCAN+rVV10": 6.05, "one-shot HSE06": 6.6}, {"member": "ZnO", "r²SCAN+rVV10": 6.26, "one-shot HSE06": 7.32}], "agreement": {"margin": 0.05, "all methods": {"on_each_member's_sign": {"agree": 3, "disagree": 0}, "on_each_pair's_order": {"agree": 2, "disagree": 0, "too_close_to_tell": 1}}, "one-shot HSE06 against r²SCAN+rVV10": {"on_each_member's_sign": {"agree": 3, "disagree": 0}, "on_each_pair's_order": {"agree": 2, "disagree": 0, "too_close_to_tell": 1}, "mean_difference": 0.723, "mean_absolute_difference_as_percent_of_the_mean_size": 11.7, "mean_absolute_difference_in_changes_between_members_as_percent_of_their_mean_size": 242.9}}}, {"quantity": "the mean surface stress, in N/m", "methods_and_checks": ["Single points, in VASP unless another code is named, on r²SCAN+rVV10 structures that the learned potential PET-MAD searched, at 0 K with static nuclei. One-shot HSE06 is HSE06's energy and levels on r²SCAN+rVV10's orbitals, without self-consistency. It hasn't been checked against measurements. A search with twice the effort, from another seed, found a lower form, by over 0.02 J/m², in 0 of 40 bare films that keep their phase. The largest gain was 0.00 J/m², or 0% of their mean surface energy. The records give the forms so found, but a film with no such start may have missed as much."], "members": [{"member": "AlN", "r²SCAN+rVV10": -1.89}, {"member": "GaN", "r²SCAN+rVV10": -1.56}, {"member": "ZnO", "r²SCAN+rVV10": -1.33}]}, {"quantity": "the polar shift in the film's middle, as a percentage of the crystal's", "methods_and_checks": ["Single points, in VASP unless another code is named, on r²SCAN+rVV10 structures that the learned potential PET-MAD searched, at 0 K with static nuclei. One-shot HSE06 is HSE06's energy and levels on r²SCAN+rVV10's orbitals, without self-consistency. It hasn't been checked against measurements. A search with twice the effort, from another seed, found a lower form, by over 0.02 J/m², in 0 of 40 bare films that keep their phase. The largest gain was 0.00 J/m², or 0% of their mean surface energy. The records give the forms so found, but a film with no such start may have missed as much."], "members": [{"member": "AlN", "r²SCAN+rVV10": 100.0}, {"member": "GaN", "r²SCAN+rVV10": 100.0}, {"member": "ZnO", "r²SCAN+rVV10": 100.0}]}]}